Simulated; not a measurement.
{"formula": "Na2Sb2(C2O4)F6", "space_group": "C2/c", "property": "Seebeck coefficient against doping and temperature", "of": {"carriers": "electrons"}, "method": {"name": "Boltzmann equation at a constant relaxation time, on r²SCAN's bands with spin–orbit coupling", "program": "The DFT code and BoltzTraP2 26.3.1", "known_error": "In our only tests with gaps over 1 eV in r²SCAN, on three oxides and TiCoSb, whose gaps reach 2.2 eV, it fell short of all 14 measured coefficients, typically by a third. Our checks add no k-points between the lines that a note describes, so a value can occasionally be off by several times what they show, above all where many bands cross near an edge, as in a supercell."}, "notes": ["Each mass is that of one parabolic band with as many electrons and the same conductivity or Seebeck coefficient.", "While one sign of carrier conducts, the coefficient depends on how the relaxation time changes with energy, and not on its length. The second set of values has scattering in proportion to the density of states, which in doped crystals missed measurements by more, nearly always falling short, and sometimes had the wrong sign.", "The highest power factor is sought among the dopings of 10¹⁷ to 10²¹ per cm³ that give the coefficient the carriers' own sign, and leave the Fermi level within 0.5 eV of the gap.", "Doping only moves the Fermi level in the static crystal's bands, which is crude at 10²¹ per cm³. Phonon drag and polarons are left out, and whether the crystal can be so doped or so heated isn't calculated.", "The remaining notes are on the crystal's structure and ground state.", "The gap in r²SCAN is typically 20 to 30% too narrow, by our tests."], "caution": "Some of these results are doubtful; see the notes after them.", "values": {"net_doping_per_cm3": [1e+18, 1e+19, 1e+20, 1e+21], "seebeck_coefficient_microvolt_per_K": {"300 K": [-700, -501, -303, -106], "600 K": [-749, -550, -352, -151], "900 K": [-769, -570, -371, -168]}, "seebeck_coefficient_with_scattering_by_density_of_states_microvolt_per_K": {"300 K": [-678, -480, -281, -84], "600 K": [-736, -538, -340, -143], "900 K": [-765, -567, -368, -168]}, "seebeck_coefficient_by_axis_microvolt_per_K": {"best conducting": {"300 K": [-705, -506, -308, -108], "600 K": [-742, -544, -345, -140], "900 K": [-758, -560, -360, -155]}, "second": {"300 K": [-691, -492, -294, -102], "600 K": [-757, -559, -361, -166], "900 K": [-782, -584, -385, -185]}, "third": {"300 K": [-734, -535, -338, -149], "600 K": [-777, -578, -380, -176], "900 K": [-782, -583, -384, -177]}}, "conductivity_over_relaxation_time_1e18_per_ohm_m_s": {"300 K": [0.0034, 0.034, 0.33, 2.7], "600 K": [0.0022, 0.022, 0.21, 1.8], "900 K": [0.0016, 0.016, 0.16, 1.4]}, "conductivity_over_relaxation_time_by_axis_1e18_per_ohm_m_s": {"best conducting": {"300 K": [0.006, 0.06, 0.59, 5.0], "600 K": [0.0038, 0.038, 0.38, 3.2], "900 K": [0.0027, 0.027, 0.26, 2.3]}, "second": {"300 K": [0.0041, 0.041, 0.4, 3.0], "600 K": [0.0026, 0.026, 0.26, 2.2], "900 K": [0.002, 0.02, 0.2, 1.8]}, "third": {"300 K": [0.0001, 0.001, 0.01, 0.1], "600 K": [8.8e-05, 0.00088, 0.0088, 0.083], "900 K": [7.1e-05, 0.00071, 0.007, 0.065]}}, "fermi_level_above_the_conduction_band_bottom_eV": {"300 K": [-0.16, -0.1, -0.04, 0.04], "600 K": [-0.37, -0.25, -0.13, 0.0], "900 K": [-0.59, -0.42, -0.24, -0.04]}, "conductivity_mass_in_electron_masses": {"300 K": [8.3, 8.3, 8.5, 10], "600 K": [13, 13, 13, 15], "900 K": [18, 18, 18, 20]}, "seebeck_mass_in_electron_masses": {"300 K": [4.9, 4.9, 4.8, 3.9], "600 K": [3.6, 3.6, 3.6, 3.1], "900 K": [2.8, 2.8, 2.8, 2.4]}, "highest_power_factor_over_relaxation_time_1e10_W_per_m_K2_s": {"300 K": 4.2, "600 K": 4.5, "900 K": 4.1}, "doping_at_that_power_factor_per_cm3": {"300 K": 4e+20, "600 K": 6e+20, "900 K": 7e+20}, "seebeck_coefficient_at_that_power_factor_microvolt_per_K": {"300 K": -187, "600 K": -195, "900 K": -200}, "gap_of_these_bands_eV": 3.47}, "structure": {"cell": {"a": 17.191, "b": 6.349, "c": 8.217, "beta": 97.93}, "sites": [["Na", "8f", 0.2094, 0.1151, 0.3225], ["Sb", "8f", 0.1055, 0.3772, 0.8901], ["C", "8f", 0.0322, 0.0729, 0.4719], ["O", "8f", 0.0288, 0.2641, 0.5045], ["O", "8f", 0.0833, 0.0131, 0.897], ["F", "8f", 0.1335, 0.3079, 0.1223], ["F", "8f", 0.1925, 0.411, 0.4564], ["F", "8f", 0.1966, 0.2338, 0.8116]], "relaxed_in": "r²SCAN", "starting_structure": "a measured one from the Crystallography Open Database"}, "ground_state": {"method": "r²SCAN", "program": "dft", "energy_above_hull_meV_per_atom": 29, "magnetic_order": "none"}, "notes_on_the_results": {"notes": ["The electrons are so heavy that they may hop rather than move in bands, which the calculation assumes.", "The bands have a gap of 3.47 eV, against a gap of 3.47 eV without spin–orbit coupling.", "Within 0.3 eV of their bottom, the conduction bands have minima at the zone-boundary point k = (1, 0, 0) (one valley) and at the zone-boundary point k = (1, 0, −0.5) (one valley, 0.11 eV higher). Here k is in the reciprocal axes of the conventional cell. Valleys with a barrier of under 15 meV between them count as one. Where two bands cross, the interpolation can make the crossing look like a valley.", "The sums count the calculated bands' states within 1.2 eV of the band edges, with BoltzTraP2's limit on the Fermi function's argument (fd._FD_XMAX) set to 60. For the second set, our script finds the mean squared velocity at each energy in bins of 0.005 meV, on up to eight randomly shifted k-meshes.", "BoltzTraP2 interpolated the bands from 420 k-points that symmetry leaves distinct, and misses further points near the edges by about 1 meV. The crystal's lattice planes lie up to 8.5 Å apart, so each k-point near a band edge was put on a line of 16 across the zone, at right angles to those planes. As a check, the sums were repeated with lines of half as many, and with a Fourier series that is smoother from one line to the next, each time with other random shifts. That changes the given tables of Seebeck coefficients and conductivities by 1% or less, with a coefficient's size taken as at least 86 μV/K and at most 500.", "The values without an axis are for grains of all orientations side by side. In so low a symmetry the axes are the conductivity's principal ones, which are found anew at each doping and temperature. It can conduct under 5% as well along the third as it does at best, so the coefficient there is of little use."]}, "run_times": {"this_property": ["r²SCAN+SOC single point with band energies, 2 runs (32 atoms, 24 k-points): 47 s (bands at 31 k-points) and 2.0 min (bands at 91 k-points) on 16 vCPUs (Intel Xeon).", "r²SCAN+SOC single point with band energies, 3 runs (32 atoms, 24 k-points): from 77 s (bands at 114 k-points) to 5.7 min (bands at 115 k-points) on 16 vCPUs (Intel Xeon), summing to 9.0 min.", "BoltzTraP2, band interpolation and Boltzmann transport, 3 runs (32 atoms, 8 bands): from 12 s to 19 s (both of those: 420 irreducible k-points) on 4 vCPUs (AMD EPYC), summing to 44 s.", "BoltzTraP2, band interpolation and search for valleys (32 atoms, 8 bands, 82 irreducible k-points): 3 s on 4 vCPUs (Intel Xeon).", "Together these used 3.2 vCPU-hours."]}}